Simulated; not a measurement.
{"formula": "ZnGeP2", "space_group": "I-42d", "property": "the band gap in LAK, TASK, mTASK or HLE17, semilocal stand-ins for a hybrid", "method": {"name": "a meta-GGA made for gaps, starting from the crystal as relaxed in r²SCAN", "program": "VASP 6.6.1", "settings": {"functional": "LAK"}, "run_in": "LAK", "in_general": "Each meta-GGA is self-consistent on the ground state's structure and magnetic order, without spin–orbit coupling. In our tests against measured gaps, mean errors for s–p semiconductors and wide-gap insulators were: TASK +0.1 and −0.5 eV, mTASK +0.4 and +0.5, LAK −0.2 and −2.4, HLE17 −0.3 and −1.7, and r²SCAN −0.6 and −2.5. All were low for oxides with empty d shells, and TASK averaged −0.7 in oxides and fluorides. VASP gives the levels, and our own scripts find the band edges. Any check in GPAW calls Libxc through a wrapper of our own for LAK and HLE17, and makes some of its PAW files afresh."}, "values": {"band_gap_in_LAK_in_eV": 1.79, "excess_of_the_least_direct_gap_over_the_band_gap_in_LAK_in_eV": 0.22}, "structure": {"cell": {"a": 5.447, "c": 10.73}, "sites": [["Zn", "4a", 0, 0, 0], ["Ge", "4b", 0, 0, 0.5], ["P", "8d", 0.2542, 0.25, 0.125]], "relaxed_in": "r²SCAN", "starting_structure": "a measured one from the Crystallography Open Database"}, "notes_on_the_results": {"notes": ["Band gap in LAK, by VASP, on the structure that r²SCAN gave: 1.79 eV, indirect, from Γ to a point near k = (0.14, 0, 1). The least direct gap is 2.01 eV, at Γ. Here k is in the reciprocal axes of the conventional cell.", "Band gap in r²SCAN itself, by our DFT code in the ground state: 1.43 eV, indirect, from Γ to a point near k = (0.14, 0, 1)."]}, "run_times": {"this_calculation": ["VASP, LAK ground state and band-edge search (8 atoms, 75 k-points): 2.9 min on 16 vCPUs (AMD EPYC)."]}}